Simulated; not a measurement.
{"formula": "MnFeAl2", "space_group": "P4/mmm", "property": "orbital make-up of the electronic states", "method": {"name": "r²SCAN, with Löwdin's projections of the states", "program": "our DFT code", "known_error": "In our tests on 61 crystals, our DFT code and VASP agreed within 0.05 eV on a centre and 1 point on a share nine times in ten, but another choice of orbitals often changes a share by 10 to 60% of itself, and typically moves a centre by 0.1 eV, or by 0.3 for an early metal's d and 0.7 for a metal's p."}, "notes": ["Our DFT code projects the states on free atoms' orbitals, made orthogonal by Löwdin's method, and our own script averages over energy, so counts and shares are approximate.", "A shell's centre is the mean energy of the middle 80% of its filled states, over all its element's atoms, and its marks are the means around their 10% and 90% points. Its count includes its share of the bonds, so a formally empty shell has one too.", "Energies are from the Fermi level, and states are counted down to −12 eV, or −17 for Al 3p. A shell may have gaps between its marks, so its centre is a mean and needn't be a level. Weight in a distant band can pull a mark far out, and the centre too.", "Densities of states are of both spins, and are converged to about 5%, except beside narrow peaks and in dips. Those at the Fermi level are averaged over about 0.1 eV, so beside a steep edge they take in its tail.", "The rest of the states lies in shells that aren't named, such as most elements' outer s, or in no orbital, as between the atoms. Most metals' empty p shells aren't projected on, so their neighbours' counts and shares take in part of that weight.", "The remaining notes are on the crystal's structure and ground state.", "r²SCAN can give a metal moments that are too large, or that the real one lacks, and can choose the wrong order."], "values": {"filled_shells": {"Mn 3d": {"electrons_per_atom": 5.8, "centre_eV": -2.51, "lower_mark_eV": -4.4, "upper_mark_eV": -0.8}, "Fe 3d": {"electrons_per_atom": 6.8, "centre_eV": -2.48, "lower_mark_eV": -4.3, "upper_mark_eV": -0.7}, "Al 3p": {"electrons_per_atom": 2.5, "centre_eV": -3.86, "lower_mark_eV": -7.8, "upper_mark_eV": -0.9}}, "states_at_the_fermi_level_per_eV_per_atom": 0.46, "mean_states_per_eV_per_atom_in_ranges_from_the_fermi_level": {"−1.5 to 0 eV": 0.7, "−0.3 to 0 eV": 0.63, "0 to 0.3 eV": 0.38, "0 to 1.5 eV": 0.54}, "shares_at_the_fermi_level_percent": {"Fe 3d": 38, "Mn 3d": 28, "Al 3p": 26, "the rest": 9}, "states_at_the_fermi_level_per_eV_per_atom_of_its_element": {"Mn 3d": 0.51, "Fe 3d": 0.7, "Al 3p": 0.23}}, "structure": {"cell": {"a": 3.812, "c": 3.677}, "sites": [["Mn", "1a", 0, 0, 0], ["Fe", "1c", 0.5, 0.5, 0], ["Al", "2e", 0, 0.5, 0.5]], "relaxed_in": "r²SCAN", "starting_structure": "a calculated one from the Alexandria database"}, "ground_state": {"method": "r²SCAN", "program": "our DFT code", "energy_above_hull_meV_per_atom": 0, "magnetic_order": "antiferromagnetic"}, "notes_on_the_results": {"notes": ["Within 1.5 eV of the Fermi level the density of states, per eV and atom and averaged over about 0.1 eV, is highest (1.11) at −1.40 eV. Within 1.5 eV of the Fermi level it is lowest (0.22) at +0.45 eV."]}, "run_times": {"this_property": ["Our DFT code, r²SCAN single point with density of states (8 atoms, 405 k-points, 2,601-point k-mesh for the density of states, spin-polarised): 11 s on 16 vCPUs (AMD EPYC)."]}}